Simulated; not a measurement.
{"formula": "CaIrO3", "space_group": "Cmcm", "property": "the elastic constants, and the bulk, shear and Young's moduli", "method": {"name": "small strains, starting from the crystal as relaxed in MS2", "program": "VASP 6.6.1", "run_in": "MS2", "as_run": ["VASP strained the relaxed crystal, in MS2."], "in_general": "The cell is strained slightly along each independent direction, its atoms are relaxed, and the elastic constants are read from the stresses, in the ground state's own method and magnetic order. The moduli are Hill's means for a dense polycrystal at 0 K. They say how a perfect crystal gives at first, and nothing of when it yields or breaks. Our DFT code, VASP or ABINIT gives the forces and stresses, and our own scripts fit the constants to them. Outside our DFT code they also relax the atoms, and they correct VASP's stress for its cutoff.", "caveats": ["The ground state's runs didn't search the filling of the open d or f shell, so a state of lower energy, perhaps with a gap, may have been missed."]}, "notes": ["VASP strained the relaxed crystal, in MS2."], "values": {"bulk_modulus_in_GPa": null, "shear_modulus_in_GPa": null, "Young's_modulus_in_GPa": null}, "structure": {"cell": {"a": 3.169, "b": 9.771, "c": 7.283}, "sites": [["Ca", "4c", 0, 0.2481, 0.25], ["Ir", "4a", 0, 0, 0], ["O", "4c", 0, 0.9216, 0.25], ["O", "8f", 0, 0.3744, 0.5504]], "relaxed_in": "MS2", "starting_structure": "a measured one from the Crystallography Open Database"}, "notes_on_the_results": {"notes": ["Stiffness: no result. A strained cell's calculation didn't finish."]}, "run_times": {"this_calculation": ["The learned potential PET-OMat, finite-difference Hessian to precondition DFT's relaxation, 5 runs (20 atoms): 14 to 15 s each on 4 vCPUs (AMD EPYC), summing to 71 s.", "VASP, MS2 relaxation in a fixed cell for the elastic constants, 4 runs (20 atoms, 1,296 k-points, spin-polarised, 4 steps): 2.4 to 4.4 h each on 32 vCPUs, summing to 13 h.", "VASP, MS2 relaxation in a fixed cell for the elastic constants, unfinished (20 atoms, 1,296 k-points, spin-polarised): 5.0 h on 32 vCPUs (Intel Xeon).", "Together these used 565 vCPU-hours."]}}